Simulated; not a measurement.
{"formula": "Ta2Pt3Se8", "space_group": "Pbam", "property": "point defect", "of": {"defect": "Pt on Ta's site"}, "method": {"name": "r²SCAN supercell at one k-point, searched from several starting structures in PBEsol, corrected for its size, and set against HSE06's band edges", "program": "VASP 6.6.1, with our DFT code for the band edges and the permittivity, and pydefect 0.10.1 for the correction"}, "notes": ["Charges from +3 to −3 were calculated, in a supercell of 78 atoms whose images lie 10.8 Å apart. There, at one mean-value k-point, away from Γ, VASP relaxed 24 defect structures with PBEsol, and then, with r²SCAN, the best at each charge that the defect held. A relaxation stops, often at its first step in the second functional, once it is predicted to gain under 4 meV more in the first or 8 meV in the second, and that gain is counted. One that runs out of steps may have up to 50 meV left. The size correction (after Kumagai and Oba) uses a static permittivity of 11.7 to 18.6 by axis."], "caution": "Some of these results are doubtful; see the notes after them.", "structure": {"cell": {"a": 11.07, "b": 15.297, "c": 3.587}, "sites": [["Pt", "2a", 0, 0, 0], ["Pt", "4g", 0.1441, 0.2778, 0], ["Ta", "4h", 0.2006, 0.8749, 0.5], ["Se", "4g", 0.0308, 0.8418, 0], ["Se", "4g", 0.2216, 0.9996, 0], ["Se", "4h", 0.0667, 0.3747, 0.5], ["Se", "4h", 0.2347, 0.7085, 0.5]], "relaxed_in": "r²SCAN", "starting_structure": "a calculated one from the Materials Project"}, "values": {"host_band_gap_eV": 1.17, "stable_charges": [2, 1, 0, -1], "transition_levels": [{"charges": "+2/+1", "above_valence_band_eV": 0.22, "below_conduction_band_eV": 0.95}, {"charges": "+1/0", "above_valence_band_eV": 0.51, "below_conduction_band_eV": 0.65}, {"charges": "0/-1", "above_valence_band_eV": 0.86, "below_conduction_band_eV": 0.31}], "formation_energy_with_fermi_level_at_valence_band_top_eV": {"+3": 2.03, "+2": 1.62, "+1": 1.84, "0": 2.35, "-1": 3.21, "-2": 4.5, "-3": 6.06}, "formation_energy_with_fermi_level_in_mid_gap_eV": 2.35, "growth_for_these_energies": {"favours_the_defect": "most", "chemical_potentials_from_elements_at_0_K_eV": {"Pt": -0.3, "Ta": -2.18}, "in_equilibrium_with": ["solid PtSe₂ from the Materials Project", "solid TaPt₃ from the Materials Project"]}, "opposite_growth": {"chemical_potentials_from_elements_at_0_K_eV": {"Pt": -0.49, "Ta": -1.59}, "in_equilibrium_with": ["solid TaPt₃ from the Materials Project", "solid TaSe₂ from the Materials Project"], "adds_to_formation_energy_eV": 0.78}, "unpaired_electrons": {"+2": 1, "+1": null, "0": 1, "-1": 0}, "capture_of_a_carrier": {"charge_before": 1, "captures": "electron", "zero_phonon_line_eV": 0.65, "relaxation_energy_eV": 0.26, "mean_phonon_energy_meV": 10, "huang_rhys_factor": 26.7, "classical_barrier_to_nonradiative_capture_eV": 0.15, "emission_peak_if_radiative_eV": 0.39, "emission_width_at_300_K_eV": 0.27}}, "ground_state": {"method": "r²SCAN", "program": "our DFT code", "energy_above_hull_meV_per_atom": 0, "magnetic_order": "none"}, "notes_on_the_results": {"notes": ["Aligned by the mean electrostatic potential, HSE06's valence-band top lies 0.25 eV below r²SCAN's, and its conduction-band bottom 0.06 eV above r²SCAN's, whose gap is 0.86 eV with the supercell's settings. These values leave out spin–orbit coupling, which narrows the ground state's gap by 0.05 eV. Unless it is said below, a deep level stays put while those edges move, so its depth changes by that edge's shift.", "At a charge of −1, it has 5 Se at 2.47 to 2.54 Å, where Ta had 6 Se at 2.57 to 2.65 Å and 2 Pt at 2.90 Å (of which 2 Pt are now 3.53 Å away and 1 Se is now 3.76 Å away), and lies 0.8 Å off the site. At a charge of 0, with one unpaired electron and 33% of the atoms' spin on one Se, it has 5 Se at 2.49 to 2.65 Å and 1 Pt at 2.69 Å, where Ta had 6 Se at 2.57 to 2.65 Å and 2 Pt at 2.90 Å (of which 1 Pt is now 3.26 Å away and 1 Se is now 3.19 Å away), and lies 0.5 Å off the site. At a charge of +1, it has 6 Se at 2.54 to 2.69 Å and 1 Pt at 2.81 Å, where Ta had 6 Se at 2.57 to 2.65 Å and 2 Pt at 2.90 Å (of which 1 Pt is now 3.24 Å away). At a charge of +2, with one unpaired electron and 60% of the atoms' spin on two Pt and three Se, it has 6 Se at 2.57 to 2.65 Å and 2 Pt at 2.86 to 2.96 Å, where Ta had 6 Se at 2.57 to 2.65 Å and 2 Pt at 2.90 Å.", "At a charge of −3 it or the atoms near it can rearrange, but the best such structure that was found misses being stable by 0.52 eV where it comes nearest: it has 4 Se at 2.47 Å, where Ta had 6 Se at 2.57 to 2.65 Å and 2 Pt at 2.90 Å (of which 2 Pt are now 3.55 to 3.60 Å away and 2 Se are now 3.39 to 3.65 Å away), and lies 0.9 Å off the site.", "At a charge of +1 the defect can capture an electron from the conduction-band bottom, which frees 0.65 eV. The atoms then move, by 7.0 amu^½ Å in mass-weighted distance, and give 0.26 eV to phonons, so the emission peaks at 0.39 eV. Of that relaxation, 0.02 eV is the correction for the cell's size, mostly for the ions' polarisation beyond it. The motion and its forces are only those within the cell. By the forces that set off that motion, the phonons' mean energy is 10 meV, and so the Huang–Rhys factor is 27. That makes the band 0.12 eV wide at half its height in the cold, and 0.27 eV at 300 K. The two states' parabolas cross 0.15 eV up, which is the classical barrier to capture without light. Any error in HSE06's gap passes into these energies. Stiff modes rule the phonons' mean energy, so the Huang–Rhys factor is a lower bound. This isn't the light of a transition within Pt's own d or f shells, which wasn't calculated. In our tests in GaN, this method's emission peaks were 0.15 to 0.9 eV too low.", "Where Pt has a partly filled d or f shell, its levels are less sure, since r²SCAN misplaces such a shell. The spin isn't settled, since with two unpaired electrons the charge of +1 lies only about 0.15 eV higher than with none. This method has missed carriers that trap themselves on low-spin Co in its oxides, so it may miss one on Pt here, and a level near a band edge may in truth be deeper. That near the valence-band top, and at so high a charge, (+2/+1) may not lie in the gap at all, given the error of the correction for the cell's size.", "At a charge of +3, where it isn't stable, the last carriers may be the band's own, which only so small a cell holds near the defect. The level (+2/+1) lies inside r²SCAN's own valence band, and would leave the gap if it moved with that edge to HSE06's. Each charge's spin was chosen at a k-point that splits degenerate levels, and in PBEsol unless another came close there, so a higher one may be the true one. Only the nearest neighbours are listed, so longer bonds may be left out.", "The remaining notes are on the crystal's structure and ground state.", "At its size, the gap in r²SCAN is typically 20 to 40% too narrow, by our tests, and can be under half the real one."], "on_the_method": {"known_error": "This sort of defect wasn't checked systematically, but donors' levels deeper than 0.1 eV were 0.4 eV from measured ones on average, and anion vacancies' 0.6 eV; formation energies were 0.5 eV off for Schottky and Frenkel pairs, nearly all in halides, and a like calculation of neutral oxygen vacancies was 0.8 eV off."}}, "run_times": {"this_property": ["Our DFT code, r²SCAN single point (26 atoms, 20 k-points): 24 s on 4 vCPUs (AMD EPYC).", "Our DFT code, HSE06 single point with band energies (26 atoms, 24 k-points, bands at 2 k-points): 5.2 min on 32 vCPUs (AMD EPYC).", "Our DFT code, HSE06 single point (26 atoms, 24 k-points): 4.2 min on 32 vCPUs (AMD EPYC).", "Our DFT code, r²SCAN single point with band energies (26 atoms, 32 k-points, bands at 4 k-points): 42 s on 4 vCPUs (AMD EPYC).", "Our DFT code, r²SCAN DFPT Γ-point phonons, permittivity and Born charges with their ground state (26 atoms, 40 k-points, further k-points of its own for the field's response): 15 s on one H100 GPU.", "pydefect, finite-size charge corrections, 36 runs: 2 to 4 s each on 4 vCPUs, summing to 97 s.", "Its runs, timed or not, include those on the perfect crystal, and any on an element, but not those behind its hull of competing phases."]}}